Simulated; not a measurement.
{"formula": "Sr3Ir4Ga4", "space_group": "I-43m", "property": "shifts of the vibrations at Γ with pressure", "method": {"name": "harmonic modes at Γ, from force constants by perturbation theory in r²SCAN, in cells with 2% less and more volume, with the shape and atoms relaxed", "program": "The DFT code, with our own scripts for the modes and their slopes", "known_error": "In our only test on a metal, Sb, the slope was nearly twice the measured one, while in 14 insulators without moments, half of 62 measured slopes, all under 10 cm⁻¹ per GPa, were met within 0.4."}, "notes": ["A Grüneisen parameter is −d ln ν/d ln V, and a slope is that times the frequency over the bulk modulus, both at zero pressure and 0 K.", "In our tests, two codes' Grüneisen parameters differed by up to 0.15 for lines above 170 cm⁻¹, and mostly by up to 0.4 for those from 90 to 150, and none under 90 was compared. For a line near 90 cm⁻¹ that pressure softens fast, they were −5.9 and −4.4.", "In our tests on 20 non-magnetic metals in r²SCAN, 1.5 times the k-points along each axis changed the highest line's Grüneisen parameter by 3% or less in 18, and by 10 and 14% in the other two.", "The k-points can move a metal's low modes far: in our tests a denser mesh raised one by half in one metal, and made a large imaginary one real in another.", "The values leave out spin–orbit coupling."], "caution": "Some of these results are doubtful; see the notes after them.", "values": {"highest_mode_slope_cm-1_per_GPa": 6.2, "highest_mode_gruneisen_parameter": 2.52, "least_gruneisen_parameter_of_modes_from_50_cm-1": 0.0, "modes": [{"frequency_cm-1": 64, "symmetry": "T2", "allowed_in": "Raman and infrared", "gruneisen_parameter": 1.8, "slope_cm-1_per_GPa": 1.0, "kinetic_energy_and_motion": "Sr 80%, Ir 18%"}, {"frequency_cm-1": 89, "symmetry": "T1", "allowed_in": "neither Raman nor infrared", "gruneisen_parameter": 0.0, "slope_cm-1_per_GPa": 0.0, "kinetic_energy_and_motion": "Sr 55%, Ga 31%"}, {"frequency_cm-1": 105, "symmetry": "T2", "allowed_in": "Raman and infrared", "gruneisen_parameter": 2.0, "slope_cm-1_per_GPa": 1.9, "kinetic_energy_and_motion": "Sr 48%, Ga 39%"}, {"frequency_cm-1": 109, "symmetry": "A1", "allowed_in": "Raman", "gruneisen_parameter": 1.8, "slope_cm-1_per_GPa": 1.8, "kinetic_energy_and_motion": "Ir 74%, Ga 26%"}, {"frequency_cm-1": 110, "symmetry": "E", "allowed_in": "Raman", "gruneisen_parameter": 0.6, "slope_cm-1_per_GPa": 0.6, "kinetic_energy_and_motion": "Ir 59%, Ga 41%"}, {"frequency_cm-1": 111, "symmetry": "T1", "allowed_in": "neither Raman nor infrared", "gruneisen_parameter": 1.4, "slope_cm-1_per_GPa": 1.4, "kinetic_energy_and_motion": "Ir 84%, Sr 15%"}, {"frequency_cm-1": 150, "symmetry": "T2", "allowed_in": "Raman and infrared", "gruneisen_parameter": 1.9, "slope_cm-1_per_GPa": 2.5, "kinetic_energy_and_motion": "Ir 96%"}, {"frequency_cm-1": 155, "symmetry": "E", "allowed_in": "Raman", "gruneisen_parameter": 1.8, "slope_cm-1_per_GPa": 2.5, "kinetic_energy_and_motion": "Ga 59%, Ir 41%"}, {"frequency_cm-1": 159, "symmetry": "T1", "allowed_in": "neither Raman nor infrared", "gruneisen_parameter": 1.5, "slope_cm-1_per_GPa": 2.2, "kinetic_energy_and_motion": "Ga 68%, Sr 30%"}, {"frequency_cm-1": 185, "symmetry": "T2", "allowed_in": "Raman and infrared", "gruneisen_parameter": 1.6, "slope_cm-1_per_GPa": 2.7, "kinetic_energy_and_motion": "Sr 51%, Ga 46%"}, {"frequency_cm-1": 258, "symmetry": "T2", "allowed_in": "Raman and infrared", "gruneisen_parameter": 2.5, "slope_cm-1_per_GPa": 5.9, "kinetic_energy_and_motion": "Ga 88%"}, {"frequency_cm-1": 268, "symmetry": "A1", "allowed_in": "Raman", "gruneisen_parameter": 2.52, "slope_cm-1_per_GPa": 6.2, "kinetic_energy_and_motion": "Ga 74%, Ir 26%"}], "bulk_modulus_GPa": 109}, "structure": {"cell": {"a": 7.75}, "sites": [["Sr", "6b", 0, 0.5, 0.5], ["Ir", "8c", 0.1279, 0.1279, 0.1279], ["Ga", "8c", 0.3086, 0.3086, 0.3086]], "relaxed_in": "r²SCAN", "starting_structure": "a calculated one from the Materials Project"}, "ground_state": {"method": "r²SCAN", "program": "dft", "energy_above_hull_meV_per_atom": 6, "magnetic_order": "none"}, "notes_on_the_results": {"notes": ["If it's really a metal, free electrons largely hide the infrared lines.", "A separate calculation of its harmonic spectrum, by frozen waves, found no imaginary mode at its own wavevectors."]}, "run_times": {"this_property": ["r²SCAN relaxation in a fixed cell, 3 runs (11 atoms, 8×8×8 k-mesh): from 10 s to 18 s (both of those: 3 steps) on 16 vCPUs (AMD EPYC), summing to 44 s.", "r²SCAN DFPT Γ-point phonons with their ground state, 3 runs (11 atoms, 8×8×8 k-mesh): 8.8 to 9.9 min each on 16 vCPUs, summing to 28 min.", "Together these used 7.8 vCPU-hours."]}}